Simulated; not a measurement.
{"material": "Ba7Al4Ge9", "space_group": "Fmm2 (42)", "method": "Plane-wave PAW DFT in our DFT code, on a perfect, fully ordered crystal, which may really be disordered, or stable only at another pressure or temperature. The main method, r²SCAN, relaxed it at 0 K within its space group, and searched its primitive cell for a lower electronic or magnetic state. Its Fermi surface is in r²SCAN, PBEsol, LAK (the meta-GGA of Lebeda, Aschebrock and Kümmel), HSE06 and r²SCAN with spin–orbit coupling, all from that structure and any moments, with no further search. Spin–orbit coupling is left out unless it's named. The interpolated bands were cut into sheets at a row of energies, for a thermal mean at 295 K, and Chambers's formula was summed over the electrons' semiclassical orbits on them, without magnetic breakdown. Except in any section on phonons, the scattering isn't calculated. Every state is assumed to have either the same mean free path λ or the same relaxation time, whose size then cancels from the weak-field Hall coefficient. In r²SCAN with spin–orbit coupling the sheets are the program's coarser ones, since the run with the usual ones failed. The Hall tensors for assumed scattering in r²SCAN with spin–orbit coupling, at 295 K, and any bands' parts of them, come instead from further runs, in which our own code summed the weak-field limit of Chambers's formula over the sheets' triangles, with no orbits. Those sheets were cut at the usual accuracy.", "definitions": "The Hall tensor R is that of E = (R B) × J, and is negative for electrons. Its mean is a third of its trace. The Hall density is 1/|eR|, from that mean, and counts the carriers only for a single round pocket. ρλ is the resistivity times an equal path, and its mean is that of the mean conductivity. The Hall mobility is the size of the mean R over the mean resistivity, so in an anisotropic metal it mixes directions. It's left out where the anisotropy is extreme, or puts it above the mobility for every choice of axes. The ballistic conductance is per area of the named plane. x lies along a, y in the plane of a and b, and z at right angles to both.", "tests": "Our tests, as shares of a Hall tensor's largest component (or of 0.5e-10 m³/C, if that is more), for assumed scattering: in the main method, finer meshes and sheets moved about 4,000 metals' tensors at 0 K by a median 0.3%, about one in 100 by over 10%, and the worst by 56%. Our own sum over the triangles stands in for the orbits where the usual sheets failed, where ρλ differs over tenfold between directions, or where the tensors at 0 and 295 K lie very far apart. In PBEsol, VASP with BoltzTraP2 repeated 131 cells of up to 8 atoms within a median 2.5% for equal paths and 5% for equal times, though a tenth were over about 20% off, and the worst 73%. The finer settings moved the mean transverse magnetoresistance at 100 T nm by a median 0.3% of itself and up to 20%, where it's over 0.001%. HSE06's k-mesh is twice as coarse as the others', and neither it nor the phonons' meshes were tested.", "lab_check": "Our Hall coefficients missed their lab check, which was fixed beforehand for equal paths. In 15 nonmagnetic compounds at room temperature, two of them silicides and none an aluminide, the main method's differed from the measured ones by a median 59%, with one sign wrong, and 5 of 14 elements' signs were wrong too. For equal times the compounds' differed by 57%, with no sign wrong. With the phonons' own scattering they differed by 39%, with no sign wrong, in the 14 that gave a value. Most of the measurements are of films or were read off figures, and three doubtful ones were left out. Other studies of three of our worst misses, which we looked for only afterwards, differ from those used by up to tenfold and lie nearer to ours, so these figures may overstate our errors up to twofold.", "doubts": ["Some of these results are doubtful; see the notes after them."], "with_the_phonons'_scattering": "Its phonons weren't calculated, so its stability is unchecked too.", "Hall_coefficient_at_295_K_for_assumed_scattering_1e-10_m3_C": {"r²SCAN": {"equal_mean_free_paths": {"field along a": 13.8, "field along b": 3.2, "field along c": -29.8, "mean": -4.26}, "equal_relaxation_times": {"field along a": 15.0, "field along b": 3.23, "field along c": -35.2, "mean": -5.68}}, "PBEsol": {"equal_mean_free_paths": {"field along a": 13.4, "field along b": 0.939, "field along c": 4.52, "mean": 6.28}, "equal_relaxation_times": {"field along a": -5.64, "field along b": -4.49, "field along c": -23.8, "mean": -11.3}}, "LAK": {"equal_mean_free_paths": {"field along a": 9.86, "field along b": 3.27, "field along c": -49.4, "mean": -12.1}, "equal_relaxation_times": {"field along a": 9.44, "field along b": 4.91, "field along c": -55.7, "mean": -13.8}}, "HSE06": {"equal_mean_free_paths": {"field along a": 10.8, "field along b": 2.84, "field along c": -35.0, "mean": -7.11}, "equal_relaxation_times": {"field along a": 5.93, "field along b": 1.99, "field along c": -47.1, "mean": -13.0}}, "r²SCAN with spin–orbit coupling": {"equal_mean_free_paths": {"field along a": 13.3, "field along b": 3.18, "field along c": -29.3, "mean": -4.27}, "equal_relaxation_times": {"field along a": 14.7, "field along b": 3.35, "field along c": -34.3, "mean": -5.42}}}, "its_mean_for_equal_paths": {"sign": "The methods disagree on its sign.", "range_across_methods_1e-10_m3_C": 18.4, "as_percent_of_their_mean_size": 270.0, "equal_times_give_the_opposite_sign_in": ["PBEsol"]}, "from_that_mean": {"r²SCAN": {"sign": "as of electrons", "Hall_density_1e22_per_cm3": 1.47, "Hall_density_per_atom": 0.427, "Hall_mobility_for_each_nm_of_path_cm2_V_s": 0.682}, "LAK": {"sign": "as of electrons", "Hall_density_1e22_per_cm3": 0.516, "Hall_density_per_atom": 0.15, "Hall_mobility_for_each_nm_of_path_cm2_V_s": 1.87}, "HSE06": {"sign": "as of electrons", "Hall_density_1e22_per_cm3": 0.878, "Hall_density_per_atom": 0.256, "Hall_mobility_for_each_nm_of_path_cm2_V_s": 1.13}, "r²SCAN with spin–orbit coupling": {"sign": "as of electrons", "Hall_density_1e22_per_cm3": 1.46, "Hall_density_per_atom": 0.426, "Hall_mobility_for_each_nm_of_path_cm2_V_s": 0.681}}, "by_band_in_r²SCAN_for_equal_paths": {"about": "The bands near the Fermi level, upwards in energy, but for those with next to no part. Two that a screw axis sticks together on a face of the zone count as one.", "bands": [{"percent_of_the_conductivity": 50.7, "part_of_the_mean_Hall_coefficient_1e-10_m3_C": 35.5}, {"percent_of_the_conductivity": 47.9, "part_of_the_mean_Hall_coefficient_1e-10_m3_C": -35.8}, {"percent_of_the_conductivity": 1.5, "part_of_the_mean_Hall_coefficient_1e-10_m3_C": -3.95}]}, "magnetoresistance": {"about": "The rise of the resistivity in a field, in % and to no finer than 0.001, for equal paths. It depends only on the field times the path. A mean is over fields and currents along x, y and z. These values have no lab check.", "transverse_mean": {"r²SCAN": {"100 T nm": 3.6, "1000 T nm": 100.0}, "PBEsol": {"100 T nm": 3.5, "1000 T nm": 110.0}, "LAK": {"100 T nm": 3.8, "1000 T nm": 100.0}, "HSE06": {"100 T nm": 3.8, "1000 T nm": 110.0}, "r²SCAN with spin–orbit coupling": {"100 T nm": 3.5, "1000 T nm": 100.0}}, "longitudinal_mean": {"r²SCAN": {"100 T nm": 1.3, "1000 T nm": 21.0}, "PBEsol": {"100 T nm": 1.2, "1000 T nm": 18.0}, "LAK": {"100 T nm": 1.4, "1000 T nm": 22.0}, "HSE06": {"100 T nm": 1.4, "1000 T nm": 21.0}, "r²SCAN with spin–orbit coupling": {"100 T nm": 1.2, "1000 T nm": 21.0}}, "in_r²SCAN_at_100_T_nm": {"field along x": {"current along x": 2.0, "current along y": 6.7, "current along z": 1.3}, "field along y": {"current along x": 3.1, "current along y": 1.4, "current along z": 1.2}, "field along z": {"current along x": 4.6, "current along y": 4.8, "current along z": 0.46}}}, "Fermi_surface": {"r²SCAN": {"rho_lambda_1e-16_ohm_m2": {"along a": 121.0, "along b": 108.0, "along c": 32.8, "mean": 62.5}, "mean_speed_1e5_m_s": 3.09, "ballistic_conductance_1e15_S_m2": {"(001)": 0.18, "(100)": 0.0726, "(010)": 0.0811, "(110)": 0.0776, "(101)": 0.148, "(011)": 0.173, "(111)": 0.145}}, "PBEsol": {"rho_lambda_1e-16_ohm_m2": {"along a": 110.0, "along b": 98.7, "along c": 32.2, "mean": 59.6}, "mean_speed_1e5_m_s": 3.07, "ballistic_conductance_1e15_S_m2": {"(001)": 0.185, "(100)": 0.0782, "(010)": 0.0857, "(110)": 0.0837, "(101)": 0.153, "(011)": 0.178, "(111)": 0.15}}, "LAK": {"rho_lambda_1e-16_ohm_m2": {"along a": 126.0, "along b": 98.5, "along c": 35.3, "mean": 64.6}, "mean_speed_1e5_m_s": 2.96, "ballistic_conductance_1e15_S_m2": {"(001)": 0.17, "(100)": 0.0711, "(010)": 0.0867, "(110)": 0.0764, "(101)": 0.14, "(011)": 0.163, "(111)": 0.137}}, "HSE06": {"rho_lambda_1e-16_ohm_m2": {"along a": 123.0, "along b": 103.0, "along c": 33.3, "mean": 62.7}, "mean_speed_1e5_m_s": 3.33, "ballistic_conductance_1e15_S_m2": {"(001)": 0.178, "(100)": 0.0719, "(010)": 0.0841, "(110)": 0.0777, "(101)": 0.146, "(011)": 0.171, "(111)": 0.143}}, "r²SCAN with spin–orbit coupling": {"rho_lambda_1e-16_ohm_m2": {"along a": 121.0, "along b": 110.0, "along c": 32.8, "mean": 62.7}, "mean_speed_1e5_m_s": 3.08, "ballistic_conductance_1e15_S_m2": {"(001)": 0.179, "(100)": 0.0723, "(010)": 0.0803, "(110)": 0.0771, "(101)": 0.148, "(011)": 0.172, "(111)": 0.144}}}, "at_0_K": {"Hall_coefficient_1e-10_m3_C": {"r²SCAN": {"equal_mean_free_paths": {"field along a": 8.52, "field along b": 7.61, "field along c": -111.0, "mean": -31.6}, "equal_relaxation_times": {"field along a": 16.9, "field along b": 3.59, "field along c": -81.7, "mean": -20.4}}, "PBEsol": {"equal_mean_free_paths": {"field along a": 9.03, "field along b": 6.74, "field along c": 26.3, "mean": 14.0}, "equal_relaxation_times": {"field along a": -8.14, "field along b": -3.96, "field along c": -11.1, "mean": -7.74}}, "LAK": {"equal_mean_free_paths": {"field along a": 4.45, "field along b": 3.2, "field along c": -116.0, "mean": -36.3}, "equal_relaxation_times": {"field along a": 11.4, "field along b": 5.74, "field along c": -115.0, "mean": -32.7}}, "HSE06": {"equal_mean_free_paths": {"field along a": 6.47, "field along b": 7.88, "field along c": -113.0, "mean": -32.9}, "equal_relaxation_times": {"field along a": 3.9, "field along b": 2.9, "field along c": -102.0, "mean": -31.6}}, "r²SCAN with spin–orbit coupling": {"equal_mean_free_paths": {"field along a": 8.57, "field along b": 7.25, "field along c": -94.3, "mean": -26.2}, "equal_relaxation_times": {"field along a": 17.0, "field along b": 3.63, "field along c": -57.3, "mean": -12.2}}}, "largest_change_of_a_component_with_finer_meshes_and_sheets_in_r²SCAN": {"equal_mean_free_paths": {"1e-10_m3_C": 0.21, "percent_of_the_largest_component": 0.2}, "equal_relaxation_times": {"1e-10_m3_C": 0.2, "percent_of_the_largest_component": 0.2}}}, "copper_calculated_likewise": {"Hall_coefficient_at_295_K_1e-10_m3_C": {"with_the_phonons'_scattering": {"r²SCAN": -0.399, "PBEsol": -0.389, "RPBE": -0.477}, "equal_mean_free_paths": {"r²SCAN": -0.357, "PBEsol": -0.358, "LAK": -0.35, "HSE06": -0.375}, "equal_relaxation_times": {"r²SCAN": -0.452, "PBEsol": -0.453, "LAK": -0.444, "HSE06": -0.472}}, "transverse_magnetoresistance_at_100_T_nm_percent": {"r²SCAN": 0.027, "PBEsol": 0.027, "LAK": 0.027, "HSE06": 0.028}}, "structure_in_r²SCAN": {"conventional_cell": {"lengths_A": [10.398, 25.7697, 8.6995], "angles_deg": [90.0, 90.0, 90.0]}, "primitive_vectors_A": [[0.0, 12.8848, 4.3498], [5.199, 0.0, 4.3498], [5.199, 12.8848, 0.0]], "fractional_sites": [["Ba", 0.0, 0.0, 0.0], ["Ba", 0.0789, 0.0789, 0.4211], ["Ba", 0.5789, 0.5789, 0.9211], ["Ba", 0.2129, 0.4537, 0.9922], ["Ba", 0.4537, 0.2129, 0.3412], ["Ba", 0.0078, 0.6588, 0.7871], ["Ba", 0.6588, 0.0078, 0.5463], ["Al", 0.6874, 0.5659, 0.4341], ["Al", 0.5659, 0.6874, 0.3126], ["Al", 0.0352, 0.6346, 0.3654], ["Al", 0.6346, 0.0352, 0.9648], ["Ge", 0.3895, 0.3895, 0.6105], ["Ge", 0.2126, 0.9223, 0.0777], ["Ge", 0.9223, 0.2126, 0.7874], ["Ge", 0.7407, 0.429, 0.571], ["Ge", 0.429, 0.7407, 0.2593], ["Ge", 0.5226, 0.1164, 0.8836], ["Ge", 0.1164, 0.5226, 0.4774], ["Ge", 0.4151, 0.7947, 0.5849], ["Ge", 0.7947, 0.4151, 0.2053]]}, "notes_on_the_results": {"doubts": ["In HSE06 the program warned of a possible lower state, with a gap or unpaired spins, though true metals can get that warning too. None was searched for.", "In r²SCAN its bands' parts of the mean Hall coefficient for equal paths nearly cancel, so unequal scattering could change even its sign.", "In r²SCAN its ρλ differs 3.7-fold between directions, so a polycrystal's Hall coefficient can lie far from this mean."]}, "run_times": ["relaxation of the crystal in our DFT code, with no result as it ran out of memory: 1,358 s on 32 vCPUs (Intel Xeon).", "r²SCAN relaxation of the crystal, with a search for lower electronic states, in our DFT code (20 atoms): 116 s on one H100.", "r²SCAN Fermi sheets at 295 K, with their orbits in a magnetic field, in our DFT code (20 atoms): 382 s on 16 vCPUs (Intel Xeon).", "r²SCAN Fermi sheets at 0 K, with their orbits in a magnetic field, in our DFT code, 2 runs (20 atoms): 137 to 531 s each on 16 vCPUs (AMD EPYC, Intel Xeon).", "PBEsol Fermi sheets at 295 K, with their orbits in a magnetic field, in our DFT code (20 atoms): 276 s on 16 vCPUs (Intel Xeon).", "PBEsol Fermi sheets at 0 K, with their orbits in a magnetic field, in our DFT code (20 atoms): 197 s on 16 vCPUs (Intel Xeon).", "LAK Fermi sheets at 295 K, with their orbits in a magnetic field, in our DFT code (20 atoms): 177 s on 16 vCPUs (AMD EPYC).", "LAK Fermi sheets at 0 K, with their orbits in a magnetic field, in our DFT code (20 atoms): 217 s on 16 vCPUs (AMD EPYC).", "HSE06 Fermi sheets at 295 K, with their orbits in a magnetic field, in our DFT code (20 atoms): 1,340 s on 16 vCPUs (Intel Xeon).", "HSE06 Fermi sheets at 0 K, with their orbits in a magnetic field, in our DFT code (20 atoms): 3,935 s on 16 vCPUs (Intel Xeon).", "r²SCAN with spin–orbit coupling Fermi sheets at 295 K, with their orbits in a magnetic field, in our DFT code, in which at least one calculation stopped for want of memory, 2 runs: 378 to 615 s each on 16 vCPUs (Intel Xeon).", "r²SCAN with spin–orbit coupling Fermi sheets at 295 K, with their orbits in a magnetic field, in our DFT code (20 atoms): 325 s on 32 vCPUs (AMD EPYC 9755).", "r²SCAN with spin–orbit coupling Fermi sheets at 0 K, with their orbits in a magnetic field, in our DFT code, in which at least one calculation stopped for want of memory: 311 s on 16 vCPUs (Intel Xeon).", "r²SCAN with spin–orbit coupling Fermi sheets at 0 K, with their orbits in a magnetic field, in our DFT code (20 atoms): 475 s on 32 vCPUs (Intel Xeon).", "r²SCAN with spin–orbit coupling Fermi sheets at 295 K, for the sum over their triangles, in our DFT code, in which at least one calculation stopped for want of memory: 290 s on 16 vCPUs (Intel Xeon).", "r²SCAN with spin–orbit coupling Fermi sheets at 295 K, for the sum over their triangles, in our DFT code, in which at least one calculation stopped for want of memory (20 atoms): 1,573 s on 32 vCPUs (Intel Xeon).", "r²SCAN with spin–orbit coupling Fermi sheets at 295 K, for the sum over their triangles, in our DFT code (20 atoms): 966 s on 32 vCPUs (AMD EPYC)."]}